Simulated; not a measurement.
{"formula": "EuIr4In2Ge4", "space_group": "I-42m", "property": "orbital make-up of the electronic states", "method": {"name": "r²SCAN, with Löwdin's projections of the states", "program": "our DFT code", "known_error": "In our tests on 61 crystals, our DFT code and VASP agreed within 0.05 eV on a centre and 1 point on a share nine times in ten, but another choice of orbitals often changes a share by 10 to 60% of itself, and typically moves a centre by 0.1 eV, or by 0.3 for an early metal's d and 0.7 for a metal's p."}, "notes": ["Our DFT code projects the states on free atoms' orbitals, made orthogonal by Löwdin's method, and our own script averages over energy, so counts and shares are approximate.", "A shell's centre is the mean energy of the middle 80% of its filled states, over all its element's atoms, and its marks are the means around their 10% and 90% points. Its count includes its share of the bonds, so a formally empty shell has one too.", "Energies are from the valence-band top, and states are counted down to −12 eV, or −17 for Eu 5d, In 5s, In 5p, Ge 4s and Ge 4p. A shell may have gaps between its marks, so its centre is a mean and needn't be a level. Weight in a distant band can pull a mark far out, and the centre too.", "The shares of the highest filled and the lowest empty state are means over any states that are degenerate with them. Those within 0.3 eV can differ, since a flatter band nearby can outweigh that state.", "The rest of the states lies in shells that aren't named, such as most elements' outer s, or in no orbital, as between the atoms. Most metals' empty p shells aren't projected on, so their neighbours' counts and shares take in part of that weight.", "The d shell of Eu is wide enough to take in part of the neighbours' states, so its weight in the filled states can be too high.", "The remaining notes are on the crystal's structure and ground state.", "r²SCAN puts Eu's filled 4f levels too high, which narrows the gap of a compound of divalent Eu or closes it, and its volume can be 5% too small.", "In an intermetallic compound, boride, carbide or silicide of a transition metal, the gap in r²SCAN can be too wide as well as too narrow.", "r²SCAN can choose the wrong magnetic order, or give one to a crystal that really has none."], "structure": {"cell": {"a": 6.941, "c": 8.714}, "sites": [["Eu", "2a", 0, 0, 0], ["Ir", "8i", 0.1592, 0.1592, 0.3978], ["In", "4c", 0, 0.5, 0], ["Ge", "8i", 0.1817, 0.1817, 0.694]], "relaxed_in": "r²SCAN", "starting_structure": "a calculated one from the Materials Project"}, "values": {"filled_shells": {"Eu 5d": {"electrons_per_atom": 1.8, "centre_eV": -3.58, "lower_mark_eV": -9.4, "upper_mark_eV": -0.8}, "Eu 4f": {"electrons_per_atom": 6.8, "centre_eV": -0.22, "lower_mark_eV": -0.4, "upper_mark_eV": -0.1}, "Ir 5d": {"electrons_per_atom": 8.1, "centre_eV": -3.28, "lower_mark_eV": -5.9, "upper_mark_eV": -1.4}, "In 5s": {"electrons_per_atom": 1.2, "centre_eV": -5.78, "lower_mark_eV": -8.9, "upper_mark_eV": -1.6}, "In 5p": {"electrons_per_atom": 1.8, "centre_eV": -4.0, "lower_mark_eV": -10.0, "upper_mark_eV": -0.9}, "Ge 4s": {"electrons_per_atom": 1.4, "centre_eV": -9.24, "lower_mark_eV": -11.0, "upper_mark_eV": -4.0}, "Ge 4p": {"electrons_per_atom": 2.7, "centre_eV": -3.9, "lower_mark_eV": -6.9, "upper_mark_eV": -1.1}}, "shares_within_0.3_eV_of_the_valence_band_top_percent": {"Eu 4f": 92, "Ir 5d": 4, "Ge 4p": 2, "In 5p": 1, "Eu 5d": 1}, "shares_within_0.3_eV_of_the_conduction_band_bottom_percent": {"Ir 5d": 48, "Ge 4p": 18, "In 5p": 14, "Eu 5d": 7, "Eu 4f": 7, "Ge 4s": 2, "In 5s": 1, "the rest": 2}, "shares_of_the_highest_filled_state_percent": {"Ge 4p": 31, "Eu 4f": 30, "Ir 5d": 13, "Eu 5d": 11, "In 5p": 8, "the rest": 6}, "shares_of_the_lowest_empty_state_percent": {"Ir 5d": 46, "Eu 4f": 19, "Ge 4p": 17, "In 5p": 10, "Eu 5d": 4, "Ge 4s": 2, "In 5s": 1, "the rest": 2}}, "ground_state": {"method": "r²SCAN", "program": "our DFT code", "energy_above_hull_meV_per_atom": 0, "magnetic_order": "antiferromagnetic"}, "notes_on_the_results": {"notes": ["These states are calculated without spin–orbit coupling, which would split Eu 4f, In 5p and Ir 5d, and could mix or swap the make-up of the band edges."]}, "run_times": {"this_property": ["Our DFT code, r²SCAN single point with density of states (22 atoms, 100 k-points, 448-point k-mesh for the density of states, spin-polarised): 2.2 min on 16 vCPUs (AMD EPYC)."]}}